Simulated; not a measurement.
{"formula": "Ba2HgS5", "space_group": "Pnma", "property": "relaxed structure and ground state", "method": {"name": "rVV10", "program": "VASP 6.6.1", "in_general": "The crystal is relaxed with density functional theory in VASP, a plane-wave PAW code, using rVV10, a nonlocal van der Waals functional, with spin. DFT starts from a learned potential's guess (PET-MAD or PET-OMat) where that lies near the starting structure, and from the starting structure too where the guess goes far. A few collinear magnetic orders are tried wherever a moment survives, and the relaxation keeps the starting symmetry unless such an order lowers it. All this is at 0 K, for perfectly ordered crystals, without zero-point energy, spin–orbit coupling or a Hubbard U. VASP gives the energies, forces and stresses, and our own optimiser moves the atoms and the cell, with the stress corrected for the finite cutoff."}, "structure": {"cell": {"a": 12.3, "b": 8.676, "c": 8.4}, "sites": [["Ba", "8d", 0.1885, 0.0069, 0.1438], ["Hg", "4c", 0.4918, 0.25, 0.9821], ["S", "4c", 0.1789, 0.25, 0.4446], ["S", "4c", 0.3035, 0.25, 0.9088], ["S", "4c", 0.4729, 0.25, 0.4308], ["S", "8d", 0.0677, 0.548, 0.8026]], "relaxed_in": "rVV10", "starting_structure": "a measured one from the Crystallography Open Database", "before_relaxation": {"space_group": "Pnma", "cell": {"a": 12.19, "b": 8.677, "c": 8.371}, "sites": [["Ba", "8d", 0.1895, 0.0067, 0.1435], ["Hg", "4c", 0.491, 0.25, 0.9878], ["S", "4c", 0.177, 0.25, 0.4436], ["S", "4c", 0.3062, 0.25, 0.9091], ["S", "4c", 0.4736, 0.25, 0.4327], ["S", "8d", 0.0674, 0.5513, 0.8046]]}}, "values": {"volume_Å3_per_atom": 28.01, "density_g_per_cm3": 4.71, "formation_energy_eV_per_atom": -1.237, "band_gap_eV": 1.48, "least_direct_gap_eV": 1.48, "magnetic_order": "none"}, "measured": ["Measured at an unlisted temperature: a = 12.190 Å, b = 8.677 Å and c = 8.371 Å (Islam et al., Inorganic Chemistry, 2014; COD 4338118). The relaxed volume is 1.2% larger. In the measured cell, the relaxed fractional coordinates put every atom within 0.05 Å of its measured place."], "notes_on_the_results": {"notes": ["Relaxed Ba₂HgS₅: space group Pnma, 32 atoms in the primitive cell, 28.01 Å³ per atom, 4.71 g/cm³", "Neighbours: Ba has 9 S at 3.15 to 3.48 Å. Hg has 2 S at 2.38 and 2.40 Å (180° apart) [2 more S at 3.29 Å]. S1 has 1 Hg at 2.38 Å and 4 Ba (2 at 3.23 and 2 at 3.29 Å). S2 has 1 Hg at 2.40 Å and 4 Ba (2 at 3.15 and 2 at 3.22 Å). S3 has 2 S at 2.12 Å (112° apart) and 4 Ba (2 at 3.45 and 2 at 3.48 Å). S4 has 1 S at 2.12 Å and 3 Ba (1 at 3.20, 1 at 3.26 and 1 at 3.30 Å).", "Formation energy: −1.237 eV per atom, from bcc Ba (space group Im-3m), bcc Hg (space group Im-3m; rVV10 puts this form 18 meV per atom lower than α-Hg) and orthorhombic S₈ (space group Fddd).", "Magnetism: no moments survive from a start with parallel spins.", "Band gap (rVV10): 1.48 eV, direct, at a point near k = (0, 0, 0.42). Here k is in the reciprocal axes of the conventional cell."]}, "run_times": {"this_calculation": ["The learned potential PET-MAD, first guess at the structure, which DFT may not use (32 atoms): 11 s on 4 vCPUs (AMD EPYC).", "VASP, rVV10 single point, 2 runs (32 atoms): 3.6 min (8 k-points, spin-polarised, light settings) and 3.6 min (24 k-points) on 32 vCPUs.", "The learned potential PET-OMat, finite-difference Hessian to precondition DFT's relaxation (32 atoms): 15 s on 4 vCPUs (AMD EPYC).", "VASP, rVV10 relaxation (32 atoms, 8 k-points, 4 steps): 8.4 min on 32 vCPUs (AMD EPYC).", "VASP, rVV10 single point with band energies (32 atoms, 18 k-points, bands at 65 k-points): 13 min on 32 vCPUs (AMD EPYC).", "Together these used 15 vCPU-hours."]}}